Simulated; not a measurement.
{"formula": "Al2SiO5", "space_group": "P-1", "property": "Bader charges", "method": {"name": "r²SCAN, with Bader's analysis of the density", "program": "our DFT code", "known_error": "In our tests on over 100 crystals, our DFT code's and VASP's mean charges of an element differed by 0.01 e in the median, and by about 0.3 e at most, in perchlorates, where our DFT code's match a calculation with all the electrons."}, "notes": ["A Bader charge is not an oxidation state: in a salt it's usually smaller, and in an alloy it also counts how the atoms share the space.", "Our own script averages the atoms' charges, and gives any maximum of the density on a bond between two like atoms of a non-metal or metalloid to those atoms.", "The remaining notes are on the crystal's structure and ground state.", "The gap in r²SCAN is typically 20 to 30% too narrow, by our tests."], "structure": {"cell": {"a": 5.572, "b": 7.126, "c": 7.851, "alpha": 74, "beta": 89.97, "gamma": 78.88}, "sites": [["Al", "2i", 0.042, 0.3246, 0.296], ["Al", "2i", 0.1405, 0.9004, 0.3864], ["Al", "2i", 0.3357, 0.1115, 0.083], ["Al", "2i", 0.4504, 0.7028, 0.6988], ["Si", "2i", 0.2065, 0.7037, 0.065], ["Si", "2i", 0.3106, 0.2912, 0.6684], ["O", "2i", 0.0344, 0.2911, 0.0533], ["O", "2i", 0.0711, 0.2823, 0.5547], ["O", "2i", 0.1392, 0.8785, 0.6307], ["O", "2i", 0.1669, 0.8914, 0.1524], ["O", "2i", 0.2558, 0.4983, 0.2309], ["O", "2i", 0.2555, 0.501, 0.7249], ["O", "2i", 0.3192, 0.1224, 0.3151], ["O", "2i", 0.3711, 0.1094, 0.8532], ["O", "2i", 0.4353, 0.7167, 0.9354], ["O", "2i", 0.4549, 0.7249, 0.4546]], "relaxed_in": "r²SCAN", "starting_structure": "a measured one from the Crystallography Open Database"}, "values": {"mean_charges_e": {"Al": 2.6, "Si": 3.33, "O": -1.71}, "mean_basin_volumes_Å3": {"Al": 3.2, "Si": 2.8, "O": 12.9}}, "ground_state": {"method": "r²SCAN", "program": "our DFT code", "energy_above_hull_meV_per_atom": 0, "magnetic_order": "none"}, "run_times": {"this_property": ["Our DFT code, r²SCAN single point with Bader charges (32 atoms, 140 k-points): 26 s on 16 vCPUs (Intel Xeon)."]}}